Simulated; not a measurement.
{"formula": "K2Si2O5", "space_group": "Cc", "property": "relaxed structure and ground state", "method": {"name": "revPBE", "program": "dft", "in_general": "The crystal is relaxed with density functional theory in a plane-wave PAW code, using revPBE, a GGA functional, with spin. DFT starts from a learned potential's guess (PET-MAD or PET-OMat) where that lies near the starting structure, and from the starting structure too where the guess goes far. A few collinear magnetic orders are tried wherever a moment survives, and the relaxation keeps the starting symmetry unless such an order lowers it. All this is at 0 K, for perfectly ordered crystals, without zero-point energy, spin–orbit coupling, a Hubbard U or long-range dispersion forces."}, "structure": {"cell": {"a": 17.059, "b": 11.566, "c": 10.261, "beta": 116.67}, "sites": [["K", "4a", 0, 0.0134, 0], ["K", "4a", 0.0309, 0.2284, 0.7564], ["K", "4a", 0.0616, 0.4761, 0.9276], ["K", "4a", 0.1639, 0.2235, 0.5879], ["K", "4a", 0.3185, 0.2354, -0.0161], ["K", "4a", 0.3668, 0.2424, 0.3906], ["Si", "4a", 0.1061, 0.2701, 0.2027], ["Si", "4a", 0.2079, 0.0311, 0.3374], ["Si", "4a", 0.22, 0.4871, 0.7942], ["Si", "4a", 0.3345, 0.0142, 0.6846], ["Si", "4a", 0.3416, 0.4788, 0.6352], ["Si", "4a", 0.4499, 0.2516, 0.7926], ["O", "4a", 0.0428, 0.2914, 0.2879], ["O", "4a", 0.05, 0.2419, 0.0347], ["O", "4a", 0.1303, 0.0564, 0.7517], ["O", "4a", 0.1635, 0.3821, 0.8064], ["O", "4a", 0.1632, 0.3921, 0.2277], ["O", "4a", 0.182, 0.1723, 0.3045], ["O", "4a", 0.2484, 0.0212, 0.5193], ["O", "4a", 0.2592, 0.4472, 0.6761], ["O", "4a", 0.2937, -0.0064, 0.804], ["O", "4a", 0.3037, 0.4754, 0.453], ["O", "4a", 0.3745, 0.1489, 0.7136], ["O", "4a", 0.3887, 0.4032, 0.2073], ["O", "4a", 0.4037, 0.085, 0.2059], ["O", "4a", 0.41, 0.3649, 0.6805], ["O", "4a", 0.4711, 0.2781, 0.957]], "relaxed_in": "revPBE", "starting_structure": "a measured one from the Crystallography Open Database", "before_relaxation": {"space_group": "Cc", "cell": {"a": 16.322, "b": 11.243, "c": 9.919, "beta": 115.97}, "sites": [["K", "4a", 0, 0.0149, 0], ["K", "4a", 0.0161, 0.2396, 0.7638], ["K", "4a", 0.0547, 0.4792, 0.95], ["K", "4a", 0.1553, 0.2254, 0.6055], ["K", "4a", 0.3037, 0.2333, 0.0013], ["K", "4a", 0.3578, 0.2432, 0.4129], ["Si", "4a", 0.1009, 0.27, 0.2184], ["Si", "4a", 0.1951, 0.0246, 0.3571], ["Si", "4a", 0.2157, 0.486, 0.8062], ["Si", "4a", 0.3231, 0.0186, 0.7031], ["Si", "4a", 0.3374, 0.4822, 0.6475], ["Si", "4a", 0.4413, 0.2522, 0.8048], ["O", "4a", 0.0373, 0.2969, 0.3052], ["O", "4a", 0.0428, 0.2431, 0.0485], ["O", "4a", 0.1147, 0.0592, 0.7687], ["O", "4a", 0.1551, 0.384, 0.8209], ["O", "4a", 0.1637, 0.3885, 0.2445], ["O", "4a", 0.1739, 0.1672, 0.3204], ["O", "4a", 0.2318, 0.0157, 0.5409], ["O", "4a", 0.2513, 0.4411, 0.6821], ["O", "4a", 0.2847, 0.0087, 0.8315], ["O", "4a", 0.3049, 0.4824, 0.4651], ["O", "4a", 0.3608, 0.1557, 0.713], ["O", "4a", 0.3781, 0.3965, 0.2247], ["O", "4a", 0.3949, 0.0816, 0.2278], ["O", "4a", 0.411, 0.3718, 0.6987], ["O", "4a", 0.4587, 0.2742, 0.9705]]}}, "values": {"volume_Å3_per_atom": 16.75, "density_g_per_cm3": 2.36, "formation_energy_eV_per_atom": -2.38, "band_gap_eV": 4.38, "least_direct_gap_eV": 4.38, "magnetic_order": "none"}, "measured": ["Measured at 150 K: a = 16.322 Å, b = 11.243 Å, c = 9.919 Å and β = 115.97° (Acta Crystallographica B, 1998; COD 2003026). The relaxed volume is 10.6% larger. In the measured cell, the relaxed fractional coordinates put every atom within 0.25 Å of its measured place."], "notes_on_the_results": {"notes": ["Relaxed K₂Si₂O₅: space group Cc, 54 atoms in the primitive cell, 16.75 Å³ per atom, 2.36 g/cm³", "Neighbours: K1 has 7 O at 2.67 to 3.40 Å [2 more O at 3.66 to 3.75 Å]. K2 has 6 O at 2.63 to 2.94 Å [KO₆ octahedron, uneven bonds, angles 81 to 107°]. K3 has 6 O at 2.73 to 3.31 Å and 1 K at 3.28 Å [2 more O at 3.57 Å]. K4 and K6 have 8 O at 2.78 to 3.43 Å [1 more O at 3.53 to 3.56 Å]. K5 has 8 O at 2.71 to 3.46 Å and 1 K at 3.47 Å [2 more O at 3.66 to 3.76 Å]. Si1, Si2, Si3, Si4, Si5 and Si6 have 4 O at 1.58 to 1.69 Å [SiO₄ tetrahedron, angles 99 to 117°]. O1, O6, O7, O8 and O9 have 2 Si at 1.67 to 1.69 Å (140 to 150° apart) and 2 K at 2.94 to 3.31 Å. O2, O4, O12, O13 and O15 have 1 Si at 1.59 Å and 4 K at 2.71 to 2.98 Å. O3 has 1 Si at 1.58 Å and 3 K (1 at 2.63, 1 at 2.67 and 1 at 2.78 Å). O5 has 2 Si at 1.66 and 1.67 Å (165° apart) and 1 K at 2.94 Å. O10, O11 and O14 have 2 Si at 1.67 to 1.68 Å (144 to 156° apart) and 3 K at 3.07 to 3.46 Å. The shortest Si–Si distance is 3.16 Å and K–Si 3.48 Å.", "Formation energy: −2.380 eV per atom, from bcc K (space group Im-3m), Si (space group Fd-3m) and O₂ molecules.", "Magnetism: no moments survive from a start with parallel spins.", "Band gap (revPBE): 4.38 eV, direct, at Γ."]}, "run_times": {"this_calculation": ["The learned potential PET-MAD, first guess at the structure, which DFT may not use (54 atoms): 21 s on 4 vCPUs (AMD EPYC).", "revPBE single point, 2 runs (54 atoms): 21 s (12 k-points, spin-polarised) and 30 s (48 k-points) on 16 vCPUs (AMD EPYC).", "revPBE relaxation (54 atoms, 12 k-points, 7 steps): 25 s on 16 vCPUs (AMD EPYC).", "revPBE single point with band energies, 2 runs (54 atoms, 12 k-points): 50 s (bands at 5 k-points) and 56 s (bands at 47 k-points) on 16 vCPUs.", "Together these used 50 vCPU-minutes."]}}